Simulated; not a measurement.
{"material": "I4₁/amd HfSiO₄(101) on monolayer MoS₂", "what": "A dielectric film's permittivity, and the inverse capacitance of its ideal interface, calculated in r²SCAN+rVV10", "check_against_measurements": "The interface capacitance from this method failed its check against measurements, so it is only an ideal, abrupt interface's and shouldn't be taken for a real device's. On six measured capacitors it did worse than guessing, being about 60 m²/F too low for two of amorphous Al₂O₃, for which sapphire stood in, and from 7 too low to 9 too high for the others. The permittivities were far better than guessing, but also missed the bars that were set beforehand: the static one through a few crystals with soft modes, and the electronic one narrowly.", "cell": {"method": "Both lattices are from r²SCAN+rVV10 in VASP, and the channel is strained to fit the film. This is the pair's smallest fit, whose faces needn't be those that would grow. The learned potential PET-MAD, with D3's dispersion, relaxed 32 placings and chose the endings and how the two lie, on a thicker channel that was then cut to one layer. r²SCAN+rVV10 in our DFT code then relaxed the stack to 0.01 eV/Å, within any symmetry that it nearly had, and with the channel's furthest plane of atoms held where that potential left it. The DFT runs have no spin. It wasn't searched for unstable modes, and nothing tests whether the two would react.", "film": {"bulk_lattice_lengths_A": [6.557, 6.557, 5.963], "atoms": 180, "thickness_between_outer_atoms_A": 20.6, "plane_at_the_interface_before_relaxing": "6 O and 3 Hf"}, "channel": {"bulk_lattice_lengths_A": [3.175, 3.175, 12.402], "atoms": 30, "thickness_between_outer_atoms_A": 3.2, "plane_at_the_interface_before_relaxing": "10 S", "strain_in_the_plane": "+2.1% and −2.2%"}, "shortest_distance_across": "2.84 Å, from the channel's S to the film's Hf"}, "warnings": ["The film meets the channel with a bare cut of its crystal, whose atoms lack neighbours. A real, passivated face may lie further off, and each Å of vacuum adds 11.3 m²/F."], "definitions": "The permittivity is along the film's normal. For a film of thickness t, 1/C per area is t/(ε ε₀) plus this one interface's inverse capacitance, and a capacitor's other interface adds its own. t counts from where the film would begin if all its atoms had the density of its middle, and each Å by which that plane is moved into the film adds 11.29/ε m²/F. A negative value only means that the film acts thinner than t. The added oxide thickness is the same quantity in Å of SiO₂. The channel's quantum capacitance is left out, and is a further term in series, which can be far larger. Here t counts from 1.89 Å above the channel's highest atom. Our DFT code's own output counts t from the input's dielectric_boundary, midway between the two sides, so it prints another value.", "with_relaxed_ions": {"method": "r²SCAN+rVV10, on 6×3 k-points with 0.026 eV of Fermi–Dirac smearing. A charged sheet over the film draws in 3×10¹² electrons per cm², and the values come from a straight line through the potential's change in the film. The ions relax in its field, at 0 K, with the film free along its normal and in shear but clamped in its plane. Constant forces cancel those that the first relaxation left.", "program": "Our DFT code (PAW, 500 eV)", "known_error": "The permittivity was a median of 4% from measurements at room temperature, on 39 crystals, but four of the five measured above 30 came out 18 to 110% too high. The inverse capacitance failed its check, and in trials on about 40 stacks a thicker film, a tighter relaxation or an electrode's finer k-mesh moved it by up to 0.8 m²/F, but for one that then fell into another structure.", "errors_from_the_lines_bend_and_any_leak_alone": {"permittivity": 0.006, "inverse_capacitance_m2_per_F": 0.006}, "static_permittivity": 11.5, "inverse_interface_capacitance_m2_per_F": 5.2, "added_oxide_thickness_A": 1.8}, "with_frozen_ions": {"method": "r²SCAN+rVV10, on 6×3 k-points with 0.026 eV of Fermi–Dirac smearing. A charged sheet over the film draws in 3×10¹² electrons per cm², and the values come from a straight line through the potential's change in the film. The ions are frozen.", "program": "Our DFT code (PAW, 500 eV)", "known_error": "The permittivity was 5% too high on average, against 36 measured crystals. This inverse capacitance wasn't compared with measurements. A k-mesh twice as fine moved it by up to 0.3 m²/F on ten electrodes. VASP repeated it within 0.5 on five of the six stacks that had a value in both codes.", "errors_from_the_lines_bend_and_any_leak_alone": {"permittivity": 0.002, "inverse_capacitance_m2_per_F": 0.02}, "electronic_permittivity": 3.77, "inverse_interface_capacitance_m2_per_F": 7.5, "added_oxide_thickness_A": 2.6}, "bulk_crystal": {"method": "The dielectric response of the film's bulk crystal in r²SCAN+rVV10, along the film's normal, at 0 K and in a fixed cell", "program": "our DFT code", "known_error": "Against measurements, the electronic value was 5% too high on average (41 crystals). The static one was a median of 5% off (43), but up to 60% too high where a mode is soft, and over three times too high in rutile.", "pressure_at_this_lattice_GPa": 0.7, "static_permittivity": 11.4, "electronic_permittivity": 3.77}, "structure": {"about": "As relaxed above. The first 180 atoms are the film's.", "cell_in_the_plane_A": [[5.512, 0.0], [-0.675, 15.814]], "symbols": "Hf O O O O Si Si O O O O Hf Hf O O O O Si Si O O O O Hf Hf O O O O Si Si O O O O Hf Hf O O O O Si Si O O O O Hf Hf O O O O Si Si O O O O Hf Hf O O O O Si Si O O O O Hf Hf O O O O Si Si O O O O Hf Hf O O O O Si Si O O O O Hf Hf O O O O Si Si O O O O Hf Hf O O O O Si Si O O O O Hf Hf O O O O Si Si O O O O Hf Hf O O O O Si Si O O O O Hf Hf O O O O Si Si O O O O Hf Hf O O O O Si Si O O O O Hf Hf O O O O Si Si O O O O Hf S Mo S S Mo S S Mo S S Mo S S Mo S S Mo S S Mo S S Mo S S Mo S S Mo S", "positions_A": "4.45 3.32 32.27; 3.08 4.76 32.44; -0.08 1.58 32.44; 2.83 2.12 31.97; 0.50 4.47 31.62; 0.22 0.19 31.70; 2.91 2.17 30.39; 4.24 3.16 30.26; 0.36 0.29 30.02; 1.64 2.75 29.59; 3.09 0.79 29.59; 0.25 4.29 29.29; 1.34 1.01 28.23; -0.09 2.52 27.87; 3.98 4.48 27.88; 1.23 5.01 27.62; 2.80 2.09 27.13; 4.10 3.06 27.10; 1.35 5.10 26.00; 1.04 0.79 25.98; 4.24 3.16 25.49; 3.94 0.37 25.22; 1.48 3.69 25.22; 2.49 1.87 24.90; 5.24 3.90 23.79; 2.18 0.13 23.49; 0.74 2.08 23.49; 3.49 2.61 23.20; 1.19 4.98 22.71; 0.88 0.67 22.69; 3.63 2.71 21.58; 4.94 3.68 21.56; 1.02 0.78 21.08; 2.33 3.26 20.79; 3.78 1.31 20.79; 0.88 4.75 20.48; 2.02 1.52 19.37; 0.57 3.02 19.06; 4.64 4.97 19.06; 0.28 0.23 18.79; 3.47 2.60 18.30; 4.77 3.56 18.28; 0.41 0.32 17.18; 1.71 1.29 17.14; 4.91 3.65 16.65; 4.61 0.86 16.41; 2.15 4.18 16.39; 3.18 2.37 16.05; 0.37 4.38 14.98; 2.89 0.64 14.68; 1.44 2.60 14.66; 4.19 3.09 14.28; 0.28 0.23 14.02; 1.61 1.21 13.87; 4.29 3.18 12.62; 0.09 4.20 12.64; 1.70 1.23 12.28; 2.99 3.82 11.93; 4.61 1.80 11.86; 0.07 0.05 11.97; 0.55 8.59 32.27; 4.69 10.03 32.44; 1.53 6.85 32.44; 4.44 7.39 31.97; 2.11 9.74 31.62; 1.84 5.46 31.70; 4.52 7.44 30.39; 0.34 8.43 30.26; 1.97 5.56 30.02; 3.25 8.02 29.59; 4.70 6.06 29.59; 1.86 9.56 29.29; 2.95 6.28 28.23; 1.52 7.79 27.87; 0.08 9.75 27.87; 2.84 10.28 27.62; 4.41 7.37 27.13; 0.20 8.33 27.10; 2.97 10.37 26.00; 2.65 6.06 25.98; 0.34 8.43 25.49; 0.04 5.64 25.22; 3.10 8.96 25.22; 4.10 7.14 24.90; 1.34 9.17 23.79; 3.80 5.40 23.49; 2.35 7.35 23.49; 5.11 7.88 23.20; 2.80 10.25 22.71; 2.49 5.94 22.69; -0.27 7.98 21.58; 1.04 8.95 21.56; 2.63 6.05 21.08; 3.94 8.53 20.79; -0.13 6.58 20.79; 2.49 10.02 20.48; 3.63 6.79 19.37; 2.18 8.29 19.06; 0.74 10.24 19.06; 1.89 5.50 18.79; 5.09 7.86 18.30; 0.87 8.82 18.28; 2.02 5.60 17.17; 3.32 6.57 17.14; 1.00 8.92 16.65; 0.70 6.13 16.40; 3.76 9.45 16.40; 4.78 7.64 16.05; 1.98 9.65 14.98; 4.49 5.90 14.67; 3.04 7.87 14.65; 0.26 8.38 14.29; 1.88 5.50 13.99; 3.22 6.47 13.85; 0.37 8.48 12.63; 1.69 9.48 12.64; 3.31 6.49 12.26; 4.60 9.12 11.90; 0.71 7.09 11.90; 1.66 5.32 11.96; 2.17 13.86 32.27; 0.79 15.30 32.44; 3.14 12.12 32.44; 0.54 12.66 31.97; 3.72 15.01 31.62; 3.45 10.73 31.69; 0.62 12.72 30.39; 1.95 13.70 30.26; 3.58 10.83 30.02; 4.86 13.30 29.59; 0.80 11.33 29.59; 3.48 14.83 29.29; 4.56 11.56 28.23; 3.13 13.06 27.87; 1.69 15.02 27.87; 4.45 15.55 27.62; 0.51 12.64 27.13; 1.82 13.60 27.10; 4.58 15.64 26.00; 4.26 11.33 25.98; 1.95 13.70 25.49; 1.65 10.91 25.22; 4.71 14.23 25.22; 0.20 12.41 24.90; 2.96 14.44 23.79; -0.10 10.67 23.49; 3.96 12.62 23.49; 1.21 13.15 23.20; 4.41 15.52 22.71; 4.10 11.22 22.69; 1.35 13.25 21.58; 2.65 14.22 21.56; 4.25 11.32 21.08; 0.04 13.80 20.79; 1.49 11.85 20.79; 4.11 15.29 20.48; -0.27 12.06 19.37; 3.80 13.56 19.06; 2.36 15.51 19.06; 3.50 10.77 18.79; 1.19 13.14 18.30; 2.49 14.10 18.28; 3.63 10.87 17.17; 4.93 11.83 17.14; 2.62 14.19 16.65; 2.31 11.40 16.40; -0.14 14.72 16.40; 0.89 12.91 16.05; 3.60 14.92 14.98; 0.59 11.18 14.68; 4.66 13.14 14.66; 1.88 13.65 14.28; 3.48 10.78 14.02; 4.82 11.75 13.86; 2.01 13.74 12.62; 3.34 14.74 12.65; 4.90 11.78 12.28; 0.75 14.40 11.86; 2.29 12.35 11.87; 3.25 10.60 11.97; 0.44 3.08 6.03; 4.97 4.66 7.56; 0.45 3.13 9.15; 0.31 6.26 6.00; 4.85 7.83 7.58; 0.33 6.23 9.11; 3.13 4.67 6.00; 2.15 6.25 7.54; 3.12 4.70 9.10; 0.20 9.43 6.03; 4.74 10.98 7.61; 0.22 9.39 9.14; 3.02 7.86 6.00; 2.03 9.39 7.58; 3.02 7.82 9.13; 0.06 12.59 6.07; 4.57 14.14 7.64; 0.06 12.57 9.20; 2.89 11.02 6.07; 1.88 12.58 7.65; 2.89 10.96 9.16; -0.10 15.74 6.09; 5.08 1.52 7.61; -0.12 15.78 9.17; 2.74 14.16 6.09; 1.75 15.74 7.64; 2.73 14.17 9.20; 3.26 1.50 6.05; 2.27 3.08 7.58; 3.25 1.55 9.17"}, "run_times": ["structure search with the learned potential PET-MAD and D3 (240 atoms): 785 s on 16 vCPUs (AMD EPYC).", "r²SCAN+rVV10 relaxation of the stack in our DFT code (210 atoms): 779 s on 32 vCPUs (AMD EPYC).", "r²SCAN+rVV10 gating of the stack with frozen ions in our DFT code (210 atoms): 1,151 s on 32 vCPUs (AMD EPYC).", "r²SCAN+rVV10 gating of the stack with relaxed ions in our DFT code (210 atoms): 4,673 s on 60 vCPUs (Intel Xeon).", "r²SCAN+rVV10 dielectric response of the bulk crystal in our DFT code (12 atoms): 65 s on 16 vCPUs (AMD EPYC)."]}